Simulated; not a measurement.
{"formula": "CrFeB", "space_group": "Pnma", "property": "electric field gradients and quadrupole couplings", "method": {"name": "r²SCAN", "program": "dft", "known_error": "In our tests on 74 crystals, none a known magnet or with a U, 83 quadrupole couplings lay typically 10% from the measured ones, but small ones can be far off, and in four salts with nearly degenerate d orbitals Fe's Mössbauer splittings were mostly 1.6 to 3 times too large."}, "notes": ["The gradients are for atoms at rest. Vzz is the tensor's principal value of largest size. A coupling is the size of eQVzz/h, for the isotope's tabulated quadrupole moment Q (Stone, IAEA, INDC(NDS)-0833, 2021).", "The gradients are those of the magnetic state, whose order, uneven filling of the orbitals or slight distortion can give a site a gradient or an asymmetry that the structure's symmetry forbids. Where it makes a site's atoms differ, the largest is given. An NQR line leaves out the hyperfine field of that order, which would split it.", "The remaining notes are on the crystal's structure and ground state.", "r²SCAN puts the magnetic metals Cr, Fe and Co too low in energy beside many of their compounds, so one that has been made can seem unstable, most of all where that element is among its competing phases.", "r²SCAN can give a metal moments that are too large, or that the real one lacks, and can choose the wrong order."], "caution": "Some of these results are doubtful; see the notes after them.", "structure": {"cell": {"a": 5.586, "b": 2.944, "c": 6.778}, "sites": [["Cr", "4c", 0.026, 0.25, 0.1723], ["Fe", "4c", 0.1488, 0.25, 0.5574], ["B", "4c", 0.2632, 0.25, 0.8584]], "relaxed_in": "r²SCAN", "starting_structure": "a guess, made by putting other elements into another crystal's structure, and relaxing or resizing it with learned potentials"}, "values": {"sites": {"Cr": {"Vzz_1e21_V_per_m2": 1.04, "asymmetry": 0.95, "isotope": "53Cr", "quadrupole_coupling_size_MHz": 3.77, "highest_NQR_line_MHz": 2.15}, "Fe": {"Vzz_1e21_V_per_m2": 1.58, "asymmetry": 0.5}, "B": {"Vzz_1e21_V_per_m2": 0.29, "asymmetry": 0.83, "Vzz_axis": "at 77° to its shortest bond (to Fe)", "isotope": "11B", "quadrupole_coupling_size_MHz": 0.288, "highest_NQR_line_MHz": 0.16}}}, "ground_state": {"method": "r²SCAN", "program": "dft", "energy_above_hull_meV_per_atom": 125, "magnetic_order": "ferromagnetic"}, "notes_on_the_results": {"notes": ["By Löwdin's projections, B's p orbital along the axis of Vzz holds 0.94 electrons, and the two across it 0.94 each on average. These counts move charge from anions to cations, so they compare only between sites with like neighbours, and to about 0.03 electron. In our tests an imbalance of under 0.2 electron followed the gradient poorly.", "At Cr and Fe, a coarser mesh of k-points may change the gradient by up to a quarter, or by 0.04 × 10²¹ V/m² where it is small.", "Where the asymmetry is near 1, Vzz's sign and axis say little.", "The remaining notes are on the crystal's structure and ground state.", "Another structure of this formula, one from OQMD in space group Ima2, lies 10 meV per atom below the crystal."]}, "run_times": {"this_property": ["r²SCAN single point with electric field gradients, 2 runs (12 atoms, spin-polarised): 26 s (840 k-points) and 52 s (1,680 k-points) on 16 vCPUs (AMD EPYC).", "r²SCAN single point (12 atoms, 840 k-points, spin-polarised): 32 s on 16 vCPUs (AMD EPYC).", "Together these used 29 vCPU-minutes."]}}